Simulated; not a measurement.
{"material": "Cmcm ZrSi₂(010) on Immm Nb₃B₄(001)", "family": "joints between two conductors", "design": {"substrate": "Nb3B4", "film": "ZrSi2", "fit": 1}, "method": "One abrupt interface between two stoichiometric slabs in vacuum, at 0 K, with the film strained to the substrate. Indices are on the axes of each space group's standard setting. Each crystal was relaxed beforehand in r²SCAN+rVV10 in VASP. The learned potential PET-MAD ranked its faces and endings, and with D3 chose the arrangement, and but for magnetic metals and some other magnets set the film's thinning and inner displacements and each slab's far face, which DFT holds as they are. r²SCAN+rVV10 in our DFT code (PAW, 480 eV, dipole correction) relaxed up to 6 Å on each side of the interface, and the same atoms of each slab alone, for up to three pairs of endings. The values are those of the pair with the highest work of separation less the cost of its two cuts, which is the potential's less what the bare slabs gain in DFT.", "check_against_measurements": {"summary": "The works were compared with published values for 30 pairs. The 6 pairs of solid elements, whose values rest on estimated surface energies, were 0.27 J/m² off (root mean square), but the 24 of a metal on a carbide, nitride or boride, mostly measured as liquid drops and then raised by 28% (the median by which the solid metals' calculated surface energies exceed their liquids' measured surface tensions), were 1.3 J/m² too high on average, and their differences hardly beat predicting none (1.15 against 1.26 J/m²). The work functions of 41 faces, nearly all of elements, were 0.31 eV off, and 0.11 eV too low on average. Works between other compounds, and the distance, are unchecked. About a fifth of the library was added after this comparison: most of its magnets, ordered alloys and semimetals, every crystal of over 24 atoms, and those with Pr, Nd or a noble gas.", "properties": {"work of separation": {"bar": "missed, with an error in a change of 1.18 J/m², against a bar of 0.45 and 1.44 for predicting no change", "least_change_taken_as_resolved": "1.45 J/m²"}, "contact potential": {"bar": "missed, with an error in a change of 0.41 eV, against a bar of 0.30 and 0.82 for predicting no change", "least_change_taken_as_resolved": "0.45 eV"}}}, "warnings": ["Nothing tests how far the two crystals would react in time, or whether this interface could be grown. Other faces, endings or oxygen contents can give very different values."], "substrate": {"formula": "Nb3B4", "space_group": "Immm", "lattice_lengths_A": [3.141, 3.298, 14.069], "face": "(001)", "cells_in_the_ending": 1, "outer_planes_before_relaxing": "Nb, B at 0.7 Å, B at 1.7 Å, Nb at 2.6 Å", "on_the_relaxed_bare_face": "each element's outermost atom lies at a depth of 0.0 Å for Nb and 0.7 Å for B", "bare_work_function_eV": 4.08}, "film": {"formula": "ZrSi2", "space_group": "Cmcm", "lattice_lengths_A": [3.682, 14.811, 3.664], "face": "(010)", "cells_in_the_ending": 1, "outer_planes_before_relaxing": "Si₂, Zr at 2.1 Å, Si at 2.9 Å", "on_the_relaxed_bare_face": "each element's outermost atom lies at a depth of 0.0 Å for Si and 2.3 Å for Zr", "note": "The lattice lengths are the unstrained crystal's, and the bare levels the strained film's.", "bare_work_function_eV": 5.38}, "fit": "4 cells of ZrSi₂(010) on 5 of Nb₃B₄(001), with [001] along [2-10], in 51.8 Å² and 118 atoms; the film is strained by +0.3% and −4.2% in the plane and +1.9% along its normal", "values": {"work_of_separation_J_per_m2": 4.46, "shortest_distance_across_A": 2.59, "contact_potential_eV": 1.3}, "standard_errors": {"work_of_separation_J_per_m2": 0.12, "contact_potential_eV": 0.54, "shortest_distance_across_A": 0.17}, "definitions": {"work_of_separation_J_per_m2": "The energy to part the interface into two relaxed slabs, with the film still strained.", "shortest_distance_across_A": "The shortest distance between an atom of the substrate and one of the film.", "contact_potential_eV": "The film's work function less the substrate's, on the bare faces that join.", "standard_errors": "Rough allowances for tied endings, a field in a slab, charge in r²SCAN's bands or a semimetal's gap on the k-mesh. They aren't statistical, and leave out the method's own error."}, "search": ["the learned potential PET-MAD, with D3's dispersion, relaxed 30 placings of 3 pairs of endings, and has a work of separation of 4.31 J/m² for this one", "Nb₃B₄ ends, before relaxing and in one cell of its face, in Nb, B at 0.7 Å, B at 1.7 Å, Nb at 2.6 Å", "ZrSi₂ ends, before relaxing and in one cell of its face, in Si₂, Zr at 2.1 Å, Si at 2.9 Å"], "other_endings": ["in the same DFT with ZrSi₂ ending in Si, Zr at 0.8 Å, Si₂ at 2.9 Å, which ranks 0.13 J/m² behind: contact potential +0.22 eV and work of separation 4.21 J/m², with a bare work function of 4.30 eV for ZrSi₂ and Si–B nearest across (its joined cell's furthest atom, of Si, moved 0.59 Å)", "in the same DFT with ZrSi₂ ending in Zr, Si at 0.8 Å, Si at 2.3 Å, which ranks 0.89 J/m² behind: contact potential +0.63 eV and work of separation 3.57 J/m², with a bare work function of 4.71 eV for ZrSi₂ and Si–B nearest across (its joined cell's furthest atom, of Si, moved 1.79 Å; less sure, for a rearranged joined cell and a rearranged bare slab)", "another pair of endings ties with the first, in this ranking or in the potential's alone, so its values could have come first"], "bonding": "shortest distance across 2.59 Å (Si–Nb, the film's atom first); contacts within 1.17 times their covalent radii and 0.7 Å of both atoms' shortest: Si–Nb 30.9 per nm² at 2.59–2.97 Å", "structure": {"cell_A": [[-6.282, 3.298, 0.0], [-3.141, -6.596, 0.0], [0.0, 0.0, 40.32]], "symbols": "Nb B B Nb B B Nb Nb B B Nb B B Nb Nb B B Nb B B Nb Nb B B Nb B B Nb Nb B B Nb B B Nb Nb B B Nb B B Nb Nb B B Nb B B Nb Nb B B Nb B B Nb Nb B B Nb B B Nb Nb B B Nb B B Nb Zr Si Si Zr Si Si Zr Si Si Zr Si Si Zr Si Si Zr Si Si Zr Si Si Zr Si Si Zr Si Si Zr Si Si Zr Si Si Zr Si Si Zr Si Si Zr Si Si Zr Si Si Zr Si Si", "substrate_atoms": 70, "positions_from_the_learned_potential_A": [[-6.28, -1.65, 6.66], [-4.71, -0.0, 7.37], [-6.28, -0.0, 8.31], [-4.71, -1.65, 9.21], [-3.14, -0.0, 10.11], [-4.71, -3.3, 11.06], [-3.14, -1.65, 11.8], [-4.71, -0.0, 13.62], [-6.28, -1.65, 14.36], [-4.71, -1.65, 15.31], [-6.28, -3.29, 16.22], [-4.71, -1.65, 17.13], [-3.15, -1.65, 18.0], [-4.67, -3.35, 18.84], [-6.28, 1.65, 6.66], [-7.85, -3.3, 7.37], [-0.0, -0.0, 8.31], [-4.71, 1.65, 9.21], [-6.28, -3.3, 10.11], [-4.71, 0.0, 11.06], [-3.14, 1.65, 11.8], [-7.85, -3.3, 13.62], [-6.28, 1.65, 14.36], [-4.71, 1.65, 15.31], [-6.29, 0.01, 16.22], [-4.72, 1.67, 17.12], [-6.28, -4.95, 18.0], [-4.75, 0.05, 18.84], [-3.14, -1.65, 6.66], [-1.57, -0.0, 7.37], [-3.14, -0.0, 8.31], [-1.57, -1.65, 9.21], [-0.0, -0.0, 10.11], [-1.57, -3.3, 11.06], [-6.28, 1.65, 11.8], [-1.57, -0.0, 13.62], [-3.14, -1.65, 14.36], [-1.57, -1.65, 15.31], [-3.13, -3.3, 16.22], [-1.58, -1.66, 17.12], [-6.29, 1.68, 18.0], [-7.85, 0.0, 18.93], [-3.14, 1.65, 6.66], [-4.71, -3.3, 7.37], [-6.28, -3.3, 8.31], [-4.71, -4.95, 9.21], [-3.14, -3.3, 10.11], [-1.57, 0.0, 11.06], [-3.14, -4.95, 11.8], [-4.71, -3.3, 13.62], [-6.28, -4.95, 14.36], [-4.71, -4.95, 15.31], [-3.14, -0.0, 16.22], [-4.71, -4.97, 17.12], [-3.13, -4.98, 18.0], [-1.63, -0.03, 18.87], [-3.14, -4.95, 6.66], [-7.85, -0.0, 7.37], [-3.14, -3.3, 8.31], [-7.86, -1.65, 9.21], [-6.28, -0.0, 10.11], [-7.85, -3.3, 11.06], [-6.28, -1.65, 11.8], [-7.85, -0.0, 13.62], [-3.14, -4.95, 14.36], [-7.85, -1.65, 15.31], [-9.42, -3.3, 16.22], [-7.85, -1.64, 17.12], [-6.27, -1.65, 18.0], [-7.79, -3.26, 18.88], [-7.06, -2.47, 33.66], [-4.71, -1.65, 33.31], [-6.27, -0.83, 31.6], [-5.49, -3.3, 30.66], [-4.7, -1.65, 28.54], [-7.06, -2.47, 28.52], [-6.27, -0.82, 26.37], [-5.49, -3.3, 25.53], [-5.49, 0.82, 23.99], [-4.7, -1.65, 23.14], [-3.47, -0.14, 21.08], [-6.15, -0.54, 21.01], [-5.49, 0.82, 33.66], [-6.28, -4.95, 33.31], [-7.84, -4.12, 31.6], [-3.92, -0.0, 30.66], [-6.27, -4.95, 28.54], [-5.48, 0.82, 28.52], [-7.84, -4.12, 26.37], [-3.92, 0.0, 25.53], [-7.07, -2.47, 23.99], [-6.27, -4.95, 23.21], [-5.94, -3.16, 21.08], [-4.81, 1.95, 21.05], [-3.92, -4.12, 33.66], [-7.85, -0.0, 33.31], [-3.13, -2.48, 31.6], [-8.63, -1.65, 30.66], [-7.84, -0.0, 28.54], [-3.91, -4.12, 28.52], [-3.13, -2.47, 26.37], [-8.63, -1.65, 25.53], [-2.34, -0.83, 23.99], [-7.84, 0.0, 23.18], [-1.0, -1.56, 21.0], [-3.26, -2.76, 21.01], [-2.35, -0.83, 33.66], [-9.42, -3.3, 33.31], [-4.7, -5.77, 31.6], [-7.06, 1.65, 30.66], [-9.41, -3.3, 28.54], [-2.34, -0.83, 28.52], [-4.7, -5.77, 26.37], [-7.06, 1.65, 25.53], [-3.91, -4.12, 23.99], [-9.41, -3.3, 23.13], [-8.41, -1.73, 21.01], [-4.6, -5.25, 21.05]], "relaxed_positions_A": [[-6.28, -1.65, 6.66], [-4.71, -0.0, 7.37], [-6.28, -0.0, 8.31], [-4.71, -1.65, 9.21], [-3.14, -0.0, 10.11], [-4.71, -3.3, 11.06], [-3.14, -1.65, 11.8], [-4.71, 0.0, 13.62], [-6.28, -1.65, 14.37], [-4.71, -1.65, 15.33], [-6.28, -3.29, 16.22], [-4.71, -1.65, 17.16], [-3.16, -1.65, 18.03], [-4.67, -3.36, 18.86], [-6.28, 1.65, 6.66], [-7.85, -3.3, 7.37], [-0.0, -0.0, 8.31], [-4.71, 1.65, 9.21], [-6.28, -3.3, 10.11], [-4.71, 0.0, 11.06], [-3.14, 1.65, 11.8], [-7.85, -3.3, 13.62], [-6.28, 1.65, 14.36], [-4.71, 1.65, 15.33], [-6.28, 0.0, 16.23], [-4.72, 1.66, 17.15], [-6.28, -4.95, 18.01], [-4.75, 0.06, 18.86], [-3.14, -1.65, 6.66], [-1.57, -0.0, 7.37], [-3.14, -0.0, 8.31], [-1.57, -1.65, 9.21], [-0.0, -0.0, 10.11], [-1.57, -3.3, 11.06], [-6.28, 1.65, 11.8], [-1.57, 0.0, 13.62], [-3.14, -1.65, 14.37], [-1.57, -1.65, 15.33], [-3.14, -3.3, 16.23], [-1.58, -1.66, 17.15], [-6.29, 1.69, 18.03], [-7.85, -0.0, 18.96], [-3.14, 1.65, 6.66], [-4.71, -3.3, 7.37], [-6.28, -3.3, 8.31], [-4.71, -4.95, 9.21], [-3.14, -3.3, 10.11], [-1.57, 0.0, 11.06], [-3.14, -4.95, 11.8], [-4.71, -3.3, 13.62], [-6.28, -4.95, 14.37], [-4.71, -4.95, 15.33], [-3.14, -0.01, 16.22], [-4.7, -4.96, 17.15], [-3.13, -4.99, 18.03], [-1.63, -0.03, 18.88], [-3.14, -4.95, 6.66], [-7.85, -0.0, 7.37], [-3.14, -3.3, 8.31], [-7.86, -1.65, 9.21], [-6.28, -0.0, 10.11], [-7.85, -3.3, 11.06], [-6.28, -1.65, 11.8], [-7.85, 0.0, 13.62], [-3.14, -4.95, 14.36], [-7.85, -1.65, 15.33], [-9.42, -3.3, 16.22], [-7.84, -1.64, 17.15], [-6.27, -1.65, 18.03], [-7.79, -3.27, 18.88], [-7.07, -2.48, 33.8], [-4.71, -1.65, 33.45], [-6.28, -0.83, 31.74], [-5.5, -3.3, 30.8], [-4.71, -1.65, 28.68], [-7.06, -2.47, 28.66], [-6.28, -0.82, 26.51], [-5.49, -3.3, 25.67], [-5.5, 0.82, 24.14], [-4.71, -1.65, 23.27], [-3.53, -0.14, 21.13], [-6.14, -0.56, 21.06], [-5.5, 0.82, 33.8], [-6.28, -4.95, 33.45], [-7.85, -4.12, 31.74], [-3.93, -0.0, 30.8], [-6.28, -4.95, 28.68], [-5.49, 0.82, 28.66], [-7.85, -4.12, 26.51], [-3.92, -0.0, 25.67], [-7.07, -2.47, 24.13], [-6.28, -4.95, 23.29], [-5.89, -3.16, 21.13], [-4.81, 2.0, 21.1], [-3.93, -4.12, 33.8], [-7.85, -0.0, 33.45], [-3.14, -2.48, 31.74], [-8.64, -1.65, 30.8], [-7.85, -0.0, 28.68], [-3.92, -4.12, 28.66], [-3.14, -2.47, 26.51], [-8.64, -1.65, 25.67], [-2.35, -0.82, 24.13], [-7.85, -0.0, 23.25], [-1.01, -1.54, 21.06], [-3.28, -2.74, 21.06], [-2.36, -0.83, 33.8], [-9.43, -3.3, 33.45], [-4.71, -5.77, 31.74], [-7.07, 1.65, 30.8], [-9.42, -3.3, 28.68], [-2.35, -0.83, 28.66], [-4.71, -5.77, 26.51], [-7.07, 1.65, 25.67], [-3.92, -4.12, 24.14], [-9.42, -3.3, 23.25], [-8.41, -1.75, 21.06], [-4.61, -5.3, 21.1]], "largest_force_eV_per_A": 0.015}, "run_times": ["structure search with the learned potential PET-MAD and D3 (118 atoms): 137 s on 16 vCPUs (AMD EPYC).", "r²SCAN+rVV10 relaxation of a slab in our DFT code, 6 runs (48 to 118 atoms): 38 to 135 s each on 16 vCPUs (AMD EPYC, Intel Xeon).", "r²SCAN+rVV10 single point of a slab in our DFT code, 6 runs (48 to 118 atoms): 26 to 281 s each on 16 vCPUs (AMD EPYC).", "r²SCAN+rVV10 relaxation of a slab in our DFT code (118 atoms): 327 s on 16 vCPUs (AMD EPYC).", "r²SCAN+rVV10 single point of a slab in our DFT code (118 atoms): 980 s on 16 vCPUs (AMD EPYC)."]}